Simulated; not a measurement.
{"formula": "C6H8MnN2O4S", "space_group": "Cmcm", "property": "effective masses", "method": {"name": "r²SCAN+rVV10 without spin–orbit coupling or phonons, as the bare bands' conductivity masses, averaged over each edge's carriers at 300 K", "program": "The DFT code and BoltzTraP2 26.3.1", "known_error": "We have no test on magnets or on bands as narrow as its electrons' and holes', whose masses depend strongly on the functional, and whose real carriers often hop as small polarons."}, "notes": ["A carrier's mass is the harmonic mean over directions.", "The distance to the next band is the least at one k-point, among the states within 0.1 eV of the edge.", "The masses are averaged over magnetic domains.", "The moments are held in their order, which a real crystal may have lost at 300 K. Another order, even of nearly the same energy, can halve or double a heavy mass.", "Values are capped at 50 mₑ. A heavier mass is only rough, and the interpolation's noise can make it far too light.", "The remaining notes are on the crystal's structure and ground state.", "Without a U, the gap in r²SCAN+rVV10 of a compound with moments on an open d shell can be several times too narrow.", "r²SCAN+rVV10 can choose the wrong magnetic order, or give one to a crystal that really has none."], "structure": {"cell": {"a": 6.567, "b": 7.29, "c": 16.529}, "sites": [["N", "8f", 0, 0.2129, 0.1422], ["H", "16h", 0.1259, 0.2936, 0.1472], ["H", "16h", 0.1746, 0.4015, 0.5618], ["Mn", "4c", 0, 0.0282, 0.25], ["C", "8f", 0, 0.109, 0.0692], ["C", "16h", 0.1834, 0.054, 0.0346], ["O", "8f", 0, 0.242, 0.6779], ["O", "8g", 0.1804, 0.5143, 0.25], ["S", "4c", 0, 0.637, 0.25]], "relaxed_in": "r²SCAN+rVV10", "starting_structure": "a measured one from the Crystallography Open Database"}, "values": {"electron_mass_mₑ": 4.3, "electron_masses_by_direction_mₑ": {"along b": 1.8, "along a": 7.8, "along c": "over 50"}, "electron_density_of_states_mass_mₑ": 8.3, "effective_density_of_conduction_states_at_300_K_per_cm3": 6e+20, "distance_to_the_next_conduction_band_of_its_spin_eV": 0.0, "hole_mass_mₑ": 6.4, "hole_masses_by_direction_mₑ": {"along c": 3.3, "along b": 11, "along a": 12}, "hole_density_of_states_mass_mₑ": 5.2, "effective_density_of_valence_states_at_300_K_per_cm3": 2.9e+20, "distance_to_the_next_valence_band_of_its_spin_eV": 0.0}, "ground_state": {"method": "r²SCAN+rVV10", "program": "dft", "energy_above_hull_meV_per_atom": 147, "magnetic_order": "antiferromagnetic"}, "notes_on_the_results": {"notes": ["Electrons: 1.76 mₑ along b, 7.82 along a and 190 along c, with a harmonic mean of 4.27. Their density-of-states mass, with all bands and valleys, is 8.30 mₑ. Two bands of one spin meet at the edge.", "The magnetic cell is twice as large as the crystal's primitive cell. That folds the bands, so the next band can be the same one, brought from another wavevector."]}, "run_times": {"this_property": ["r²SCAN+rVV10 single point with band energies, 6 runs (88 atoms, 64 k-points, spin-polarised): from 48 s (bands at 1 k-point) to 7.6 min (bands at 320 k-points) on 16 vCPUs (AMD EPYC), summing to 26 min.", "BoltzTraP2, band interpolation and Boltzmann transport (88 atoms, 20 bands, 353 irreducible k-points): 7 s on 4 vCPUs (AMD EPYC).", "Together these used 7.0 vCPU-hours."]}}